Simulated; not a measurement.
{"formula": "Ca2VO4Cl", "space_group": "Pbcm", "property": "relaxed structure and formation energy", "method": {"name": "r²SCAN", "program": "dft", "known_error": "On oxides and halides in our tests, it missed measured formation enthalpies by 0.07 eV per atom and volumes by 1% on average. Its competing phases and elements may have used any of our builds. Put on one zero, their energies agreed within 0.13 meV per atom in nine of ten, but about one magnetic run in fifty ended in another state."}, "notes": ["A learned potential took the relaxation's first steps, and DFT finished it. No distortion of lower symmetry was looked for, except any that an order of spins or orbitals brings, so the crystal may be unstable against one.", "The hull is built from a list of measured and predicted phases of these elements, in the same method. Most of those were relaxed by a learned potential and then loosely by DFT, which in a few left the potential's cell as it was.", "In our tests the cohesive energies of 22 transition metals missed by 0.4 eV per atom on average, and a compound carries its elements' errors in proportion.", "A label such as Ca1 counts that element's sites, in the structure's order.", "The formation energy is relative to fcc Ca, bcc V, O₂ molecules and Cl₂ molecules.", "Our list of phases has no other structure of this formula, so none was compared.", "In our tests on thirteen oxides of pentavalent V, the gap in r²SCAN was from 13% narrower than the measured one to 30% wider, and more often wider."], "values": {"formation_energy_eV_per_atom": -3.08, "energy_above_hull_meV_per_atom": 0, "cohesive_energy_eV_per_atom": 5.77, "band_gap_eV": 3.85, "gap_is_direct": true, "least_direct_gap_eV": 3.85, "density_g_per_cm3": 3.09, "volume_Å3_per_atom": 15.47, "magnetic_order": "none", "dimensions_of_bonding": 3, "is_polar": false, "nearest_neighbours_Å": {"V–O": 1.7, "Ca–O": 2.34, "Ca–Cl": 2.83}, "neighbours": {"Ca1": "6 O (2 at 2.34, 2 at 2.49 and 2 at 2.56 Å) and 2 Cl at 2.92 Å", "Ca2": "6 O (2 at 2.40, 2 at 2.47 and 2 at 2.63 Å) and 2 Cl at 2.83 and 2.95 Å", "V": "4 O (2 at 1.70 and 2 at 1.71 Å) [VO₄ tetrahedron, angles 106 to 117°]", "O1": "1 V at 1.70 Å and 3 Ca (1 at 2.34, 1 at 2.49 and 1 at 2.63 Å)", "O2": "1 V at 1.71 Å and 3 Ca (1 at 2.40, 1 at 2.47 and 1 at 2.56 Å)", "Cl": "4 Ca (1 at 2.83, 2 at 2.92 and 1 at 2.95 Å)"}, "shortest_distances_of_other_pairs_Å": {"Ca–V": 3.11, "Ca–Ca": 3.72, "V–V": 3.9}, "lowest_mixture_of_other_formulas": [{"formula": "Ca5V3O12Cl", "space_group": "P6_3/m", "share_of_atoms": 0.875, "formation_energy_eV_per_atom": -3.112, "structure_is_from": "the Materials Project"}, {"formula": "CaCl2", "space_group": "Pbcn", "share_of_atoms": 0.125, "formation_energy_eV_per_atom": -2.74, "structure_is_from": "the Materials Project"}], "energy_above_that_mixture_meV_per_atom": -15}, "measured": ["Measured at an unlisted temperature: a = 6.311 Å, b = 7.140 Å and c = 11.052 Å (Banks et al., Inorganic Chemistry 9, 2259, 1970; COD 4344188). The relaxed volume is 0.6% smaller. In the measured cell, the relaxed fractional coordinates put every atom within 0.03 Å of its measured place.", "Measured: density 3.07 g/cm³ (spodiosite type, orthorhombic, X-ray).", "Measured: density 3.06 g/cm³ (spodiosite type, orthorhombic, directly measured density).", "Measured: volume 15.56 Å³/atom (diffraction)."], "structure": {"cell": {"a": 6.291, "b": 7.13, "c": 11.036}, "sites": [["Ca", "4c", 0.1207, 0.25, 0], ["Ca", "4d", 0.3603, 0.528, 0.25], ["V", "4c", 0.6258, 0.25, 0], ["O", "8e", 0.2107, 0.5651, 0.0286], ["O", "8e", 0.464, 0.231, 0.624], ["Cl", "4d", 0.0146, 0.808, 0.25]], "relaxed_in": "r²SCAN", "before_relaxation": {"source": "a measured one from the Crystallography Open Database", "space_group": "Pbcm", "cell": {"a": 6.311, "b": 7.14, "c": 11.052}, "sites": [["Ca", "4c", 0.1218, 0.25, 0], ["Ca", "4d", 0.3605, 0.5283, 0.25], ["V", "4c", 0.6266, 0.25, 0], ["O", "8e", 0.2103, 0.5652, 0.0285], ["O", "8e", 0.4655, 0.2308, 0.6238], ["Cl", "4d", 0.0114, 0.8056, 0.25]]}}, "notes_on_the_results": {"notes": ["Through its 6 O and 2 Cl, each Ca shares faces with 2 Ca, edges with 4 Ca and 2 V, and corners with 4 Ca and 2 V. Through its 4 O, V shares edges with 4 Ca, and corners with 4 Ca.", "The relaxed crystal is itself among the listed phases, one from the Materials Project, and the Materials Project or the COD lists a sample in its space group.", "No moments survive from a start with parallel spins.", "The band gap is direct, at the zone-boundary point k = (0.5, 0, 0). Here k is in the reciprocal axes of the conventional cell."]}, "run_times": {"relaxation_and_ground_state": ["The learned potential PET-OMat, first guess at the structure, which DFT may not use (32 atoms): 11 s on 4 vCPUs (Intel Xeon).", "r²SCAN single point (32 atoms, 18 k-points, spin-polarised): 38 s on 4 vCPUs (AMD EPYC).", "r²SCAN single point (32 atoms, 72 k-points): 14 s on 16 vCPUs (AMD EPYC).", "r²SCAN relaxation (32 atoms, 18 k-points, 6 steps): 14 s on 16 vCPUs (AMD EPYC).", "r²SCAN single point with band energies, 2 runs (32 atoms, 24 k-points): 12 s (bands at 17 k-points) and 20 s (bands at 58 k-points) on 16 vCPUs (AMD EPYC).", "Together these used 19 vCPU-minutes."]}}